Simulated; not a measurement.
{"formula": "CuI", "space_group": "F-43m", "property": "relaxed structure and ground state", "method": {"name": "MS2", "program": "VASP 6.6.1", "in_general": "The crystal is relaxed with density functional theory in VASP, a plane-wave PAW code, using MS2, a meta-GGA functional, with spin. DFT starts from a learned potential's guess (PET-MAD or PET-OMat) where that lies near the starting structure, and from the starting structure too where the guess goes far. A few collinear magnetic orders are tried wherever a moment survives, and the relaxation keeps the starting symmetry unless such an order lowers it. All this is at 0 K, for perfectly ordered crystals, without zero-point energy, spin–orbit coupling, a Hubbard U or long-range dispersion forces. VASP gives the energies, forces and stresses, and our own optimiser moves the atoms and the cell, with the stress corrected for the finite cutoff. In our tests, runs on one structure settled in states up to 0.17 eV per atom apart, and volumes were up to 8% too small.", "caveats": ["Spin–orbit coupling, which is left out, may narrow this gap. In our tests on 207 iodides, pooled over methods from PBE and r²SCAN to hybrids and G₀W₀, it took 0.2 eV off the gap in the median, and up to 0.5."]}, "structure": {"cell": {"a": 5.971}, "sites": [["Cu", "4a", 0, 0, 0], ["I", "4c", 0.25, 0.25, 0.25]], "relaxed_in": "MS2", "starting_structure": "a measured one from the Crystallography Open Database", "before_relaxation": {"space_group": "F-43m", "cell": {"a": 6.054}, "sites": [["Cu", "4a", 0, 0, 0], ["I", "4c", 0.25, 0.25, 0.25]]}}, "values": {"volume_Å3_per_atom": 26.61, "density_g_per_cm3": 5.94, "formation_energy_eV_per_atom": -0.031, "band_gap_eV": 1.43, "least_direct_gap_eV": 1.43, "magnetic_order": "none"}, "measured": ["Measured at an unlisted temperature: a = 6.054 Å (Hull and Keen, Physical Review B, 1994; COD 9013920). The relaxed volume is 4.1% smaller."], "notes_on_the_results": {"notes": ["Relaxed CuI: space group F-43m, 2 atoms in the primitive cell, 26.61 Å³ per atom, 5.94 g/cm³", "Neighbours: Cu has 4 I at 2.59 Å [CuI₄ tetrahedron]. I has 4 Cu at 2.59 Å.", "Formation energy: −0.031 eV per atom, from fcc Cu (space group Fm-3m) and solid I₂ (space group Cmce).", "Magnetism: no moments survive from a start with parallel spins.", "Band gap (MS2): 1.43 eV, direct, at Γ. Spin–orbit coupling, which is left out, may narrow this gap. In our tests on 207 iodides, pooled over methods from PBE and r²SCAN to hybrids and G₀W₀, it took 0.2 eV off the gap in the median, and up to 0.5."]}, "run_times": {"this_calculation": ["VASP, MS2 single point, 2 runs (2 atoms): 44 s (5×5×5 k-mesh, spin-polarised, light settings) and 49 s (7×7×7 k-mesh) on 4 vCPUs (AMD EPYC).", "The learned potential PET-OMat, finite-difference Hessian to precondition DFT's relaxation (2 atoms): 10 s on 4 vCPUs (AMD EPYC).", "VASP, MS2 relaxation (2 atoms, 5×5×5 k-mesh, 2 steps): 1.7 min on 4 vCPUs (AMD EPYC).", "VASP, MS2 single point with band energies (2 atoms, 6×6×6 k-mesh, bands at 53 k-points): 1.8 min on 4 vCPUs (AMD EPYC).", "Together these used 21 vCPU-minutes."]}}